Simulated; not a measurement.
{"formula": "C20H32Cl9In3P4", "space_group": "P1", "property": "surface energy and band edges", "of": {"face": "(1 0 0)", "terminations": ["H, with CH at 0.87 Å, H at 1.09 Å, C2H2 (out of C2PH3) at 1.41 Å, C (out of CH) at 2.00 Å, CHCl (out of C2H2Cl) at 2.46 Å, C at 2.63 Å, H (out of CH) at 2.87 Å, C at 3.13 Å, PH2 (out of CPH3) at 3.41 Å, C at 4.17 Å, CH at 4.32 Å, PHCl at 4.62 Å, In at 4.80 Å, half a plane of H at 4.97 Å and H at 5.21 Å beneath it as cut", "half a plane of H, with CH at 0.90 Å, H at 1.09 Å, CH at 1.38 Å, CH (out of CPH3) at 1.53 Å, C (out of CH) at 2.06 Å, CH (out of C2H2Cl) at 2.52 Å, C at 2.65 Å, H (out of CH) at 2.93 Å, CCl at 3.19 Å, PH (out of C2PH3) at 3.42 Å, H at 3.74 Å, C2H at 4.36 Å, PCl at 4.64 Å, InH at 4.81 Å and 2 H at 5.18 Å beneath it as cut"]}, "method": {"name": "r²SCAN+rVV10 on a slab", "program": "dft"}, "notes": ["The cut isn't flat, but goes round some atoms.", "The cut breaks 0.9 In–Cl (2.61 Å) bonds per nm², for the two new faces together.", "The slab's two sides differ, so its energy and stress are their means, and any pair of numbers is in the order of the terminations.", "The slab is bare and stoichiometric. A learned potential (PET-OMat) chose its cut.", "The remaining notes are on the crystal's structure and ground state.", "The gap in r²SCAN+rVV10 is typically 20 to 30% too narrow, by our tests."], "caution": "Some of these results are doubtful; see the notes after them.", "values": {"mean_surface_energy_J_per_m2": null, "ionisation_energy_eV": null, "electron_affinity_eV": null}, "structure": {"cell": {"a": 8.029, "b": 9.342, "c": 12.77, "alpha": 102.39, "beta": 93.37, "gamma": 93.09}, "sites": [["In", "1a", 0.0053, 0.0007, 0.003], ["In", "1a", 0.0903, 0.482, 0.5936], ["In", "1a", 0.6742, 0.3988, 0.4385], ["C", "1a", 0.1429, 0.5563, 0.8944], ["C", "1a", 0.1432, 0.0798, 0.4893], ["C", "1a", 0.1827, 0.6696, 0.1954], ["C", "1a", 0.2445, 0.7975, 0.2673], ["C", "1a", 0.2607, 0.54, 0.1924], ["C", "1a", 0.2935, 0.2166, 0.7036], ["C", "1a", 0.3234, 0.2236, 0.2418], ["C", "1a", 0.3582, 0.3481, 0.7741], ["C", "1a", 0.3729, 0.0871, 0.7035], ["C", "1a", 0.3844, 0.7954, 0.3358], ["C", "1a", 0.402, 0.536, 0.2608], ["C", "1a", 0.4318, 0.6636, 0.8003], ["C", "1a", 0.4649, 0.666, 0.3338], ["C", "1a", 0.5014, 0.3457, 0.8412], ["C", "1a", 0.5141, 0.0865, 0.7714], ["C", "1a", 0.5788, 0.2161, 0.8402], ["C", "1a", 0.5947, 0.3173, 0.1298], ["C", "1a", 0.6185, 0.8005, 0.5481], ["C", "1a", 0.8159, 0.7528, 0.3605], ["C", "1a", 0.9419, 0.1298, 0.6755], ["P", "1a", 0.1091, 0.2093, 0.6122], ["P", "1a", 0.2638, 0.5213, 0.7776], ["P", "1a", 0.4947, 0.3613, 0.2554], ["P", "1a", 0.6502, 0.6721, 0.4242], ["H", "1a", 0.0389, 0.0825, 0.4309], ["H", "1a", 0.0445, 0.469, 0.8867], ["H", "1a", 0.0734, 0.6713, 0.1416], ["H", "1a", 0.0864, 0.6606, 0.8977], ["H", "1a", 0.1497, 0.9685, 0.5022], ["H", "1a", 0.1829, 0.8984, 0.2692], ["H", "1a", 0.2226, 0.562, 0.9676], ["H", "1a", 0.2596, 0.1151, 0.4593], ["H", "1a", 0.2095, 0.4407, 0.1366], ["H", "1a", 0.2416, 0.2226, 0.1704], ["H", "1a", 0.2522, 0.2469, 0.3128], ["H", "1a", 0.3231, -0.0148, 0.6505], ["H", "1a", 0.3757, 0.1167, 0.2338], ["H", "1a", 0.3774, 0.766, 0.7935], ["H", "1a", 0.4326, 0.8963, 0.3908], ["H", "1a", 0.495, 0.6795, 0.8803], ["H", "1a", 0.5215, 0.635, 0.7396], ["H", "1a", 0.504, 0.7643, 0.5796], ["H", "1a", 0.5025, 0.3104, 0.0622], ["H", "1a", 0.5542, 0.4465, 0.8944], ["H", "1a", 0.5747, -0.0145, 0.7711], ["H", "1a", 0.6099, 0.9119, 0.5355], ["H", "1a", 0.6484, 0.2111, 0.1238], ["H", "1a", 0.6899, 0.2164, 0.8927], ["H", "1a", 0.6951, 0.3997, 0.1277], ["H", "1a", 0.725, 0.7985, 0.605], ["H", "1a", 0.7849, 0.8618, 0.3506], ["H", "1a", 0.8298, 0.6831, 0.2817], ["H", "1a", 0.8253, 0.1243, 0.6261], ["H", "1a", 0.929, 0.1993, 0.7545], ["H", "1a", 0.9328, 0.7593, 0.4098], ["H", "1a", 0.9715, 0.0202, 0.685], ["Cl", "1a", 0.0032, 0.2528, 0.992], ["Cl", "1a", 0.1088, 0.741, 0.5871], ["Cl", "1a", 0.2877, 0.9392, 0.0036], ["Cl", "1a", 0.3828, 0.4389, 0.5174], ["Cl", "1a", 0.6562, 0.1392, 0.4429], ["Cl", "1a", 0.7865, 0.4786, 0.642], ["Cl", "1a", 0.8468, 0.8507, 0.8531], ["Cl", "1a", 0.8867, 0.9811, 0.1656], ["Cl", "1a", 0.9774, 0.4028, 0.3901]], "relaxed_in": "r²SCAN+rVV10", "starting_structure": "a measured one from the Crystallography Open Database", "slab": {"atoms": 204, "thickness_A": 24.0, "surface_cell": {"a": 9.34, "b": 12.77, "gamma": 102.4}}}, "ground_state": {"method": "r²SCAN+rVV10", "program": "dft", "energy_above_hull_meV_per_atom": 64, "magnetic_order": "none"}, "notes_on_the_results": {"notes": ["As cut, the slab has an electric field inside, from a polar cut or from charge that passes between its sides, and it wasn't relaxed. Another termination of this face needn't have one. Such a field tilts a slab's levels, and makes its energy depend on its thickness. So its figures are unreliable, and none is given as a value."], "on_the_method": {"known_error": "None applies, since it gives no value."}}, "run_times": {"this_property": ["The learned potential PET-OMat, first guess at the structure, which DFT may not use (68 atoms): 74 s on 4 vCPUs (AMD EPYC).", "The learned potential PET-OMat, screening and relaxations of candidate slabs, 11 runs: from 8 s (at most 128 atoms) to 19 min (at most 200 atoms, 11 faces) on 16 vCPUs, summing to 50 min.", "r²SCAN+rVV10 single point, 23 runs: from 30 s (68 atoms, 24 k-points) to 16 min (204 atoms, 30 k-points, cell with vacuum) on 16 vCPUs, summing to 89 min.", "r²SCAN+rVV10 single point with band energies, 2 runs (68 atoms, bands at 1 k-point): 18 s (8 k-points) and 29 s (12 k-points) on 16 vCPUs (Intel Xeon).", "HSE06 single point with band energies (68 atoms, 6 k-points, bands at 4 k-points): 1.7 min on 32 vCPUs (Intel Xeon).", "Together these used 38 vCPU-hours.", "These runs were for 8 cuts of its faces together."]}}